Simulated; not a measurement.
{"formula": "MgO", "space_group": "Fm-3m", "property": "the optical frequencies, with the atoms that move in each", "method": {"name": "lattice dynamics at Γ, starting from the crystal as relaxed in PBE0", "program": "our DFT code", "run_in": "PBE0", "as_run": ["Our DFT code calculated the vibrations at Γ by perturbation theory in PBE0, for the relaxed crystal."], "in_general": "The harmonic frequencies at the zone centre of the primitive cell are calculated in the ground state's own method and magnetic order, for a metal or an insulator. They leave out the longitudinal shift, anharmonicity and the rest of the zone, so they can't show that a crystal is stable. Against 15 or more crystals' measurements, r²SCAN's and HSE06's highest frequency was typically 2 or 3% off, more if soft. Our DFT code gives the force constants, or VASP the forces on displaced atoms, from which our own scripts take them. The scripts impose the crystal's symmetry and the acoustic sum rule, and find the modes."}, "notes": ["Our DFT code calculated the vibrations at Γ by perturbation theory in PBE0, for the relaxed crystal."], "values": {"lowest_optical_vibration_at_Γ_in_cm⁻¹": 393, "highest_vibration_at_Γ_without_the_longitudinal_shift_in_cm⁻¹": 393}, "structure": {"cell": {"a": 4.202}, "sites": [["Mg", "4a", 0, 0, 0], ["O", "4b", 0.5, 0.5, 0.5]], "relaxed_in": "PBE0", "starting_structure": "a measured one from the Crystallography Open Database"}, "notes_on_the_results": {"notes": ["Optical vibrations at Γ in cm⁻¹: 393 (×3). Its kinetic energy is 60% O and 40% Mg. In a polar crystal these are the transverse frequencies.", "Each element's frequency in cm⁻¹, if one of its atoms moved in every primitive cell, all in step, with the other atoms held, as a root mean square over sites and directions: Mg 247 and O 305. That leaves out the forces between an atom and its own copies, the nearest 3.0 Å away, so an atom that moved alone could be far faster. The root mean square of all the frequencies at Γ, with the three acoustic ones as zero, is 278 cm⁻¹."]}, "run_times": {"this_calculation": ["Our DFT code, PBE0 DFPT Γ-point phonons with their ground state (2 atoms, 8×8×8 k-mesh): 8 s on 16 vCPUs (Intel Xeon)."]}}